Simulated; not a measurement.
{"material": "amorphous SiO₂/largely crystalline HfO₂ with an oxide layer of 75% Ce and 25% Ga", "family": "dipole layers between amorphous silica and largely crystalline hafnia", "design": {"dopant": "Ce", "codopant": "Ga", "share": 25}, "added_cations_1e14_per_cm2": {"Ce": 5.44, "Ga": 1.81}, "method": "Learned potentials made this structure. NEP89 quenched the two films, and PET-MAD relaxed them, and then, with every mass set to 25 u, melted the middle of the stack at 5000 K, held it at 3200 K for 4.5 ps, cooled it to 1400 K in 9 ps and then to 100 K, and relaxed it. r²SCAN at 500 eV (PAW, Γ point, dipole correction) then relaxed it for up to 12 steps, towards 0.12 eV/Å. Atoms tagged 0 stayed where the potentials put them, and those tagged 2 moved as one body. The undoped stacks' and crystalline oxides' values were calculated beforehand in the DFT code, with the same PAW files. A threshold shift is the vacuum step of a blank, which is the same stack with a layer of HfO₂, less this stack's.", "check_against_measurements": "This method missed its check: for six elements, differences between mean shifts were 0.32 V off, where 0.25 was allowed and predicting no change gives 0.44. That supports a large change's direction, and not its size. The other quantities are unchecked. No measured shift was compared for Ce. No measured shift was compared for Ga.", "limits": "There is no silicon channel, gate metal or fixed charge, and the layer was put at the interface by hand. The potentials have no explicit long-range electrostatics. PET-MAD's energies favour large dipoles more than r²SCAN's do, so it probably exaggerates differences between layers. The slab's free faces can set its gap. The melt's height is fixed by an assumed volume for each oxide, which the added thickness mostly repeats.", "note": "This is one small glass. Its step scatters from glass to glass by 0.6 to 1.2 V, depending on the layer, so only the mean of many is a prediction. A state's shares are as the DFT code divides it among the atoms, and another division would give other shares.", "zero_of_the_shifts": "The blank only adds HfO₂ to HfO₂, which should shift nothing, yet its vacuum step lies 0.26 ± 0.05 V from that of the stack with no layer, for an unknown cause. So the zero of these shifts is unsure by about that much, and those from the blank were mostly more negative than the measured ones.", "threshold_shift_of_all_cells_V": {"mean": -0.463, "standard_error": 0.065, "cells": 123, "mean_from_the_stack_with_no_layer": -0.201}, "r2SCAN": {"vacuum_step_hafnia_less_silica_eV": -0.55, "slab_gap_eV": 1.17, "highest_filled_state_shares": {"O": 0.95, "Si": 0.0, "Hf": 0.04, "Ce": 0.0, "Ga": 0.0}, "lowest_empty_state_shares": {"O": 0.04, "Si": 0.0, "Hf": 0.0, "Ce": 0.95, "Ga": 0.0}, "threshold_shift_V": -1.034, "largest_force_left_eV_per_angstrom": 0.119, "dopants": {"Ce": {"effective_coordination_number": 5.23, "oxygen_bond_angstrom": 2.239, "share_of_its_oxygens_on_Si": 0.59, "share_of_its_oxygens_on_Hf": 0.41}, "Ga": {"effective_coordination_number": 4.24, "oxygen_bond_angstrom": 1.864, "share_of_its_oxygens_on_Si": 0.22, "share_of_its_oxygens_on_Hf": 0.67}}, "Si_O_Si_bridges": 40, "oxygens_on_one_Si": 16, "O_O_bonds": 0}, "structure_from_the_learned_potentials": {"cell_angstrom": [10.5, 10.5, 29.0], "elements": "O O Si O O O O Si O O O Si O O O Si O Si Si O O O O O O O Si O Si Si O O O Si O O Si O Si O Si O O O O Si O O Si O Si O O O O Si O O Si O O Si Si O O Si Si O Si Si O O O Hf O Hf O Hf Hf Hf Hf Hf O O O O O Hf O O O O O O O Hf O Hf O Hf O Hf O O Hf O Hf O Hf O O O Hf O O O O Hf O O O O O Hf O Hf Hf O O O Hf O Hf O O O O Hf O Hf O O O O Ce O O O Ce O O O O O O O Ga Ce Ce Ce O Ce O O O O Ga", "tags": "01110110011110011111010011011001010100000110011000001100011110110000110111122212122222121112121122212221112212111122212212121121121111112222212111111111111111111111111", "positions_angstrom": [[8.967, 6.445, 8.164], [5.314, 7.419, 12.049], [10.031, 5.896, 14.453], [4.308, 6.781, 9.715], [9.405, 0.626, 8.05], [6.534, 4.645, 10.79], [9.107, 5.046, 10.287], [9.169, 3.607, 6.295], [5.308, 5.463, 5.337], [7.804, 1.824, 12.624], [1.872, 0.348, 15.476], [4.036, 6.813, 11.312], [2.4, 3.588, 13.262], [7.286, 8.563, 7.928], [1.901, 3.538, 7.577], [10.022, 1.468, 9.36], [7.821, 10.097, 14.073], [1.509, 3.943, 9.092], [9.611, 9.637, 10.679], [2.986, 9.684, 9.86], [4.008, 9.13, 7.417], [2.216, 4.134, 10.522], [6.119, 5.39, 7.769], [0.86, 5.498, 8.838], [6.31, 2.078, 10.404], [5.872, 10.076, 11.86], [3.455, 10.267, 8.412], [8.805, 2.212, 10.13], [2.158, 7.091, 13.514], [6.698, 5.622, 6.217], [3.082, 10.198, 5.255], [0.143, 0.334, 10.368], [2.336, 0.606, 7.589], [2.836, 9.616, 15.066], [7.866, 4.524, 5.87], [9.184, 9.928, 18.427], [9.377, 0.523, 6.424], [7.292, 7.122, 5.862], [1.704, 3.716, 5.975], [3.676, 7.601, 5.122], [1.979, 0.696, 5.994], [2.659, 7.389, 11.955], [4.052, 5.276, 11.915], [3.804, 6.419, 7.301], [4.608, 0.813, 8.935], [7.848, 1.227, 14.158], [4.574, 4.239, 9.181], [8.884, 2.026, 5.971], [8.414, 7.812, 8.839], [9.402, 3.874, 7.88], [4.685, 5.792, 8.492], [0.396, 0.261, 5.846], [0.636, 2.608, 9.364], [4.004, 3.152, 16.333], [2.661, 4.949, 5.412], [9.754, 5.168, 8.785], [0.123, 4.007, 5.613], [7.72, 6.18, 12.468], [7.706, 1.48, 11.045], [6.396, 1.414, 14.941], [7.587, 7.198, 10.158], [7.172, 8.71, 6.294], [7.768, 5.719, 10.93], [4.281, 2.885, 11.395], [8.358, 9.813, 5.925], [4.127, 9.036, 5.8], [3.829, 6.07, 5.718], [2.122, 2.226, 5.418], [3.082, 3.942, 11.885], [5.455, 3.502, 10.362], [5.762, 9.239, 5.628], [9.621, 8.714, 9.339], [9.149, 7.379, 18.024], [7.375, 3.328, 18.493], [5.616, 9.952, 18.084], [3.882, 9.515, 22.344], [0.38, 5.634, 23.824], [2.129, 1.679, 23.447], [3.798, 8.521, 18.466], [7.377, 4.271, 22.354], [5.626, 6.048, 19.788], [2.13, 6.931, 23.452], [9.12, 5.681, 21.872], [7.382, 8.079, 23.878], [9.118, 0.431, 21.861], [0.38, 8.077, 23.874], [3.907, 9.772, 20.142], [0.379, 4.268, 22.349], [5.426, 4.022, 14.192], [3.723, 1.812, 19.609], [0.73, 2.852, 16.221], [5.632, 8.401, 22.063], [7.464, 7.023, 19.935], [2.129, 5.68, 21.868], [2.472, 4.637, 17.954], [0.413, 8.533, 18.602], [7.377, 2.826, 23.876], [7.379, 9.517, 22.344], [9.126, 3.155, 22.06], [9.212, 5.783, 19.684], [9.129, 8.401, 22.06], [0.378, 9.516, 22.345], [7.374, 0.384, 23.818], [0.292, 5.428, 15.858], [7.35, 8.574, 18.612], [0.423, 9.772, 20.288], [9.125, 1.68, 23.446], [5.628, 3.154, 22.062], [2.08, 0.644, 19.827], [5.631, 5.683, 21.87], [5.711, 2.138, 18.098], [9.064, 1.786, 15.052], [9.327, 3.715, 16.162], [8.918, 2.04, 17.81], [3.881, 0.381, 23.817], [2.131, 3.152, 22.057], [0.38, 2.824, 23.869], [9.2, 0.889, 19.722], [5.627, 0.432, 21.858], [3.88, 8.076, 23.874], [7.462, 4.51, 20.212], [2.13, 8.401, 22.06], [5.597, 7.486, 18.262], [5.631, 6.93, 23.457], [7.228, 9.808, 20.202], [4.058, 3.459, 18.445], [5.627, 1.677, 23.447], [0.332, 7.038, 19.953], [3.85, 4.516, 20.225], [0.371, 0.384, 23.817], [5.626, 0.722, 19.652], [7.401, 1.83, 19.952], [2.067, 5.806, 19.659], [1.967, 8.509, 14.248], [3.226, 6.184, 14.386], [0.388, 4.585, 20.23], [7.376, 5.634, 23.834], [9.128, 6.932, 23.456], [3.876, 2.824, 23.876], [3.88, 4.268, 22.351], [2.127, 0.429, 21.864], [0.513, 1.691, 19.304], [3.879, 5.634, 23.826], [8.984, 4.654, 18.009], [2.274, 4.257, 15.502], [1.998, 9.983, 18.228], [8.099, 10.383, 10.784], [9.607, 8.751, 11.992], [4.283, 0.377, 11.114], [2.083, 7.392, 18.205], [4.089, 10.161, 14.169], [0.11, 9.045, 16.495], [7.263, 3.684, 16.374], [0.753, 6.249, 13.422], [7.529, 8.899, 16.56], [9.115, 4.574, 14.308], [9.114, 8.049, 16.225], [5.672, 5.918, 13.792], [5.781, 9.712, 15.602], [0.16, 0.744, 16.635], [5.662, 4.683, 18.33], [7.47, 8.539, 12.569], [3.813, 7.022, 19.939], [6.237, 7.882, 14.43], [9.089, 7.203, 14.651], [3.703, 8.948, 16.33], [5.741, 2.967, 15.687]]}, "structure_after_r2SCAN": {"cell_angstrom": [10.5, 10.5, 29.0], "elements": "O O Si O O O O Si O O O Si O O O Si O Si Si O O O O O O O Si O Si Si O O O Si O O Si O Si O Si O O O O Si O O Si O Si O O O O Si O O Si O O Si Si O O Si Si O Si Si O O O Hf O Hf O Hf Hf Hf Hf Hf O O O O O Hf O O O O O O O Hf O Hf O Hf O Hf O O Hf O Hf O Hf O O O Hf O O O O Hf O O O O O Hf O Hf Hf O O O Hf O Hf O O O O Hf O Hf O O O O Ce O O O Ce O O O O O O O Ga Ce Ce Ce O Ce O O O O Ga", "tags": "01110110011110011111010011011001010100000110011000001100011110110000110111122212122222121112121122212221112212111122212212121121121111112222212111111111111111111111111", "positions_angstrom": [[8.967, 6.445, 8.164], [5.309, 7.604, 12.003], [9.981, 6.224, 14.216], [4.404, 6.855, 9.662], [9.405, 0.626, 8.05], [6.528, 4.689, 10.677], [9.109, 5.083, 10.299], [9.169, 3.607, 6.295], [5.308, 5.463, 5.337], [7.743, 2.013, 12.455], [1.796, 0.784, 14.993], [4.084, 6.948, 11.238], [2.393, 3.83, 13.203], [7.286, 8.563, 7.928], [1.901, 3.538, 7.577], [10.033, 1.497, 9.334], [7.82, 10.331, 13.885], [1.518, 3.962, 9.084], [9.63, 9.671, 10.613], [2.988, 9.705, 9.868], [4.008, 9.13, 7.417], [2.246, 4.186, 10.491], [6.119, 5.39, 7.769], [0.86, 5.498, 8.838], [6.284, 2.124, 10.264], [5.971, 10.257, 11.819], [3.455, 10.267, 8.412], [8.79, 2.244, 10.037], [2.15, 7.391, 13.299], [6.698, 5.622, 6.217], [3.082, 10.198, 5.255], [0.164, 0.365, 10.341], [2.336, 0.606, 7.589], [2.736, 10.028, 14.647], [7.866, 4.524, 5.87], [9.138, 10.513, 18.033], [9.377, 0.523, 6.424], [7.292, 7.122, 5.862], [1.704, 3.716, 5.975], [3.676, 7.601, 5.122], [1.979, 0.696, 5.994], [2.669, 7.553, 11.751], [4.078, 5.422, 11.85], [3.804, 6.419, 7.301], [4.608, 0.813, 8.935], [7.796, 1.455, 13.979], [4.526, 4.254, 9.148], [8.884, 2.026, 5.971], [8.414, 7.812, 8.839], [9.402, 3.874, 7.88], [4.685, 5.792, 8.492], [0.396, 0.261, 5.846], [0.655, 2.63, 9.386], [3.929, 3.745, 15.999], [2.661, 4.949, 5.412], [9.754, 5.168, 8.785], [0.123, 4.007, 5.613], [7.603, 6.241, 12.434], [7.661, 1.52, 10.917], [6.356, 1.657, 14.794], [7.591, 7.233, 10.156], [7.172, 8.71, 6.294], [7.747, 5.742, 10.913], [4.309, 2.979, 11.393], [8.358, 9.813, 5.925], [4.127, 9.036, 5.8], [3.829, 6.07, 5.718], [2.122, 2.226, 5.418], [3.138, 4.079, 11.836], [5.454, 3.535, 10.304], [5.762, 9.239, 5.628], [9.632, 8.724, 9.292], [9.082, 7.92, 17.737], [7.252, 3.955, 18.172], [5.545, 10.526, 17.687], [3.792, 10.158, 21.971], [0.29, 6.277, 23.451], [2.039, 2.322, 23.075], [3.704, 9.105, 18.127], [7.287, 4.914, 21.981], [5.54, 6.661, 19.425], [2.04, 7.574, 23.079], [9.03, 6.324, 21.5], [7.292, 8.722, 23.506], [9.028, 1.074, 21.488], [0.29, 8.72, 23.502], [3.823, 10.396, 19.754], [0.289, 4.911, 21.977], [5.476, 4.111, 13.847], [3.644, 2.412, 19.214], [0.638, 3.268, 15.981], [5.543, 9.044, 21.69], [7.359, 7.655, 19.603], [2.039, 6.323, 21.496], [2.364, 5.196, 17.604], [0.33, 9.099, 18.28], [7.287, 3.469, 23.504], [7.289, 10.16, 21.972], [9.036, 3.798, 21.688], [9.124, 6.384, 19.343], [9.039, 9.044, 21.687], [0.288, 10.159, 21.973], [7.284, 1.027, 23.446], [0.141, 5.888, 15.701], [7.28, 9.16, 18.28], [0.349, 10.385, 19.912], [9.035, 2.323, 23.074], [5.538, 3.797, 21.69], [1.968, 1.259, 19.455], [5.541, 6.326, 21.498], [5.619, 2.714, 17.623], [8.998, 2.083, 14.846], [9.24, 4.132, 15.949], [8.776, 2.631, 17.506], [3.791, 1.024, 23.444], [2.041, 3.794, 21.685], [0.29, 3.467, 23.497], [9.076, 1.496, 19.334], [5.537, 1.074, 21.486], [3.79, 8.719, 23.502], [7.343, 5.156, 19.852], [2.04, 9.044, 21.687], [5.512, 8.078, 17.868], [5.541, 7.573, 23.084], [7.169, 10.46, 19.807], [3.962, 4.071, 18.098], [5.538, 2.32, 23.074], [0.252, 7.649, 19.644], [3.764, 5.146, 19.847], [0.282, 1.026, 23.444], [5.527, 1.309, 19.263], [7.244, 2.464, 19.595], [1.972, 6.41, 19.32], [1.884, 8.845, 13.928], [3.215, 6.542, 14.223], [0.302, 5.198, 19.842], [7.286, 6.277, 23.462], [9.038, 7.574, 23.083], [3.786, 3.466, 23.504], [3.79, 4.911, 21.978], [2.037, 1.072, 21.492], [0.401, 2.292, 18.95], [3.79, 6.276, 23.453], [8.846, 5.219, 17.686], [2.117, 4.725, 15.278], [1.892, 10.586, 17.836], [8.12, 10.426, 10.702], [9.597, 8.783, 11.922], [4.256, 0.423, 11.135], [2.0, 7.969, 17.869], [3.973, 10.469, 13.676], [0.058, 9.462, 16.131], [7.162, 4.236, 15.991], [0.771, 6.512, 13.261], [7.507, 9.348, 16.244], [9.23, 4.821, 14.008], [9.067, 8.454, 15.9], [5.651, 6.034, 13.814], [5.704, 9.975, 15.282], [0.125, 1.154, 16.249], [5.566, 5.282, 17.96], [7.446, 8.647, 12.445], [3.74, 7.65, 19.588], [6.205, 8.074, 14.328], [8.991, 7.505, 14.376], [3.59, 9.45, 15.957], [5.684, 3.228, 15.54]]}, "run_times": ["melt and quench of 2 cells with the learned potential PET-MAD, 64 runs (167 atoms): 2,063 to 5,001 s each on 4 vCPUs (AMD EPYC, Intel Xeon).", "r²SCAN relaxation, 128 runs (167 atoms): 434 to 13,799 s each on 16 vCPUs (AMD EPYC, Intel Xeon).", "HSE06 single point, 4 runs (167 atoms): 563 to 1,136 s each on 16 vCPUs (AMD EPYC, Intel Xeon)."]}